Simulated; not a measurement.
{"formula": "AgI", "space_group": "P6_3mc", "property": "the elastic constants, and the bulk, shear and Young's moduli, in a hybrid", "method": {"name": "small strains in a hybrid, starting from the crystal as relaxed in r²SCANh", "program": "dft", "run_in": "r²SCANh", "as_run": ["The DFT code strained the relaxed crystal in r²SCANh. Its stresses are corrected for a coarse k-mesh by runs of r²SCAN."], "in_general": "The crystal is strained slightly along each independent direction, in the hybrid that relaxed it and its own magnetic order. Each cell's atoms are relaxed on a coarse k-mesh, and r²SCAN's change of stress on a fine one corrects for that, except in a magnetic or correlated insulator, or where a strain nearly closes r²SCAN's gap. The moduli are Hill's means at 0 K. The DFT code relaxes the crystal and each strained cell's atoms, and gives the stresses. Our own scripts combine them and fit the constants."}, "notes": ["The DFT code strained the relaxed crystal in r²SCANh. Its stresses are corrected for a coarse k-mesh by runs of r²SCAN."], "structure": {"cell": {"a": 4.659, "c": 7.601}, "sites": [["Ag", "2b", "1/3", "2/3", 0], ["I", "2b", "1/3", "2/3", 0.3751]], "relaxed_in": "r²SCANh", "starting_structure": "a measured one from the Crystallography Open Database"}, "values": {"bulk_modulus_in_GPa": 28, "shear_modulus_in_GPa": 5, "Young's_modulus_in_GPa": 14}, "notes_on_the_results": {"notes": ["Elastic constants in GPa (atoms relaxed under strains of about 1%, x along a and y in the plane of a and b): C₁₁ = 34.9, C₁₂ = 25.6, C₁₃ = 23.3, C₃₃ = 39.9, C₄₄ = 4.4.", "A polycrystal, by Hill's mean: bulk modulus 28.2 GPa, shear modulus 5.1 GPa, Young's modulus 14.3 GPa, Poisson's ratio 0.42.", "Held at the hybrid's lattice and not its own, and with its atoms relaxed, r²SCAN gives a bulk modulus of 28.3 GPa and a shear modulus of 5.1 GPa."]}, "run_times": {"this_calculation": ["r²SCAN relaxation in a fixed cell for the elastic constants, 5 runs (4 atoms, 196 k-points, 3 steps): 27 to 65 s each on 4 vCPUs (Intel Xeon), summing to 3.6 min.", "r²SCANh relaxation in a fixed cell for the elastic constants, 4 runs (4 atoms, 48 k-points, 1 step): 19 to 47 s each on 16 vCPUs, summing to 2.1 min.", "r²SCAN single point for the elastic constants, 8 runs (4 atoms): from 3 s (48 k-points) to 12 s (196 k-points) on 4 vCPUs (Intel Xeon), summing to 52 s.", "Together these used 52 vCPU-minutes."]}}